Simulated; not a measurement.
{"formula": "CoGeIrO6", "space_group": "P-31c", "property": "a calculation that gave no result", "of": {"calculation": "the spins' linear response", "settings": {"transition": "Néel", "functional": "r2SCAN"}}, "method": {"name": "the spins' linear response, for the crystal as relaxed in r²SCAN+U (U = 2.3 eV on Co)", "program": "dft"}, "notes": ["The remaining notes are on the crystal's structure and ground state.", "The magnetic orders were compared without spin–orbit coupling, which is strong on Ir, and can change which is lowest.", "r²SCAN+U can choose the wrong magnetic order, or give one to a crystal that really has none."], "caution": "The crystal's structure or ground state is in some doubt; see the notes after the results.", "structure": {"cell": {"a": 4.986, "c": 8.716}, "sites": [["Co", "2b", 0, 0, 0], ["Ge", "2c", "1/3", "2/3", 0.25], ["Ir", "2d", "2/3", "1/3", 0.25], ["O", "12i", 0.0059, 0.3561, 0.1329]], "relaxed_in": "r²SCAN+U (U = 2.3 eV on Co)", "starting_structure": "a calculated one from the Alexandria database"}, "ground_state": {"method": "r²SCAN+U", "program": "dft", "energy_above_hull_meV_per_atom": 89, "magnetic_order": "antiferromagnetic", "kind_of_order_is_decided_in_this_method": false}, "notes_on_the_results": {"notes": ["The calculation in r²SCAN gave no ordering temperature. The response leaves out the U with which the crystal was relaxed. The response couldn't be completed, as happens where a moment dies on the finer mesh or the state is unstable, so there are no values.", "The remaining notes are on the crystal's structure and ground state.", "The magnetic order is undecided, since the states that were compared may fill their orbitals differently.", "In its magnetic order, a distortion strains the crystal by up to 0.3%, which is averaged out in the structure that is given.", "The ground state's band edges weren't searched for again with spin–orbit coupling, so its gap with that may be too wide.", "The crystal has moments on Ir, which has no U, and in our tests on such compounds so narrow a gap in r²SCAN+U was typically a seventh of HSE06's."]}, "run_times": {"this_calculation": ["r²SCAN single point (36 atoms, 54 k-points, spin-polarised, light settings): 70 s on 16 vCPUs (AMD EPYC).", "r²SCAN single point with exchange couplings, stopped by an error (36 atoms, 250 k-points, spin-polarised): 87 min on 32 vCPUs (AMD EPYC).", "Together these used 47 vCPU-hours."]}}